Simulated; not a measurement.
{"formula": "Li7US6", "space_group": "R3", "property": "refractive index and optical absorption", "method": {"name": "r²SCAN by independent particles, moved to HSE06's gap, without excitons, local fields, phonons or spin–orbit coupling", "program": "dft", "known_error": "We have no test on magnets, and in our tests on 54 other crystals with direct gaps over 1.2 eV, it missed the refractive index measured below the gap by 3% on average."}, "notes": ["In a magnet one shift for all transitions is crude, and those within an ion's own shell, which colour many such crystals, are missing. With uranium, spin–orbit coupling could lower the edge by anything from almost nothing to about 1.2 eV, and no value from this spectrum is corrected for that. If p, d or f levels of uranium form a band edge, spin–orbit coupling mixes them, which can brighten a weak or forbidden transition, though not one that parity forbids. r²SCAN misplaces the f levels of uranium, so the transitions from or to them are unreliable.", "Spin–orbit coupling, which is left out, splits a partly filled f shell, and may change the gap and this spectrum markedly.", "The onsets share the error of HSE06's gap. We have no test on such magnets, and in our tests on four magnetic dioxides of actinides HSE06 missed the measured gap by 0.3 eV on average.", "The remaining notes are on the crystal's structure and ground state.", "A partly filled 5f shell has several states in r²SCAN, and a calculation can end in one that is up to 0.1 eV per atom above the lowest, with another gap and another ranking of the magnetic orders.", "The ground state's moments on uranium are the spins alone, without the orbital moments that spin–orbit coupling brings. The real moments on uranium, and their order, may be quite different, or they may vanish.", "r²SCAN puts the filled 5f levels of uranium too high and the empty ones too low, so the real gap may be much wider than r²SCAN's.", "With spin–orbit coupling a gap in r²SCAN is usually too narrow, so it needn't be nearer the real one than the gap without.", "r²SCAN can choose the wrong magnetic order, or give one to a crystal that really has none."], "values": {"refractive_index_at_long_wavelengths": 2.13, "electronic_permittivity": 4.52, "refractive_index_at_589_nm": 2.22, "refractive_index_at_589_nm_by_polarisation": {"across c": 2.21, "along c": 2.26}, "birefringence_at_long_wavelengths": 0.046, "birefringence_at_589_nm": 0.057, "abbe_number": 14, "onset_of_direct_absorption_at_1_per_μm_eV": 3.61, "onset_above_band_gap_eV": 0.64, "onset_of_direct_absorption_at_10_per_μm_eV": 3.68, "direct_absorption_at_589_nm_per_μm": 0, "efficiency_of_an_ideal_solar_cell_0.5_μm_thick_by_direct_absorption_percent": 1.4}, "structure": {"cell": {"a": 6.94, "c": 18.705}, "sites": [["Li", "3a", 0, 0, 0], ["Li", "9b", 0.0056, 0.7092, 0.5549], ["Li", "9b", 0.0081, 0.3685, 0.4581], ["U", "3a", 0, 0, 0.34], ["S", "9b", 0.0324, 0.6759, 0.0887], ["S", "9b", 0.0387, 0.3427, 0.9247]], "relaxed_in": "r²SCAN", "starting_structure": "a calculated one from the Alexandria database"}, "ground_state": {"method": "r²SCAN", "program": "dft", "energy_above_hull_meV_per_atom": 19, "magnetic_order": "antiferromagnetic"}, "notes_on_the_results": {"notes": ["Every transition is moved up by 1.44 eV, which makes the least direct gap 3.00 eV, as in HSE06. The band gap in HSE06 is 2.98 eV, and without phonons nothing is absorbed between the two.", "The transition across r²SCAN's least direct gap is forbidden or nearly so: its Kane energy 2|p|²/m is under 0.01 eV. The first transition at that point whose mean Kane energy is 1 eV or more lies 2.93 eV higher.", "Direct absorption that is under 1 per μm, but can still matter in a thick piece, begins at the least direct gap of 3.00 eV.", "The polarisations' onsets lie close together: their spread, from where one reaches 1 per μm to where all do, is 0.02 eV.", "Up to 10 eV, the mean ε₂, smoothed by 0.1 eV, has peaks of 4.1 at 4.1 eV, 5.6 at 6.6 eV and 6.6 at 9.3 eV.", "Sunlight (AM1.5G) offers 2.0 mA/cm² above the band gap of 2.98 eV, of which a film 500 nm thick on a mirror, with no reflection at its front, absorbs 0.6. With only the radiative loss of a perfect absorber with that gap, a film's efficiency would be 1.4%."]}, "run_times": {"this_property": ["HSE06 single point with band energies (28 atoms, 16 k-points, bands at 3 k-points, spin-polarised): 6.2 min on 16 vCPUs (Intel Xeon).", "HSE06 single point with band energies (28 atoms, 16 k-points, bands at 3 k-points, spin-polarised): 2.5 min on 32 vCPUs (Intel Xeon).", "PBEsol+U single point, 2 runs (28 atoms, 16 k-points, spin-polarised): 15 to 22 s each on 4 vCPUs (Intel Xeon).", "PBEsol+U search for the lowest filling of the orbitals (28 atoms, 16 k-points, spin-polarised, light settings): 17 s on 4 vCPUs (Intel Xeon).", "r²SCAN single point with independent-particle optics, 2 runs (28 atoms, 81 k-points, spin-polarised): 21 s (1 k-point for the optics, 68 empty bands) and 19 min (126 empty bands, k·p interpolation between the k-points) on 16 vCPUs.", "Together these used 8.2 vCPU-hours."]}}